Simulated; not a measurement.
{"formula": "MnCoRuGa", "space_group": "F-43m", "property": "relaxed structure and formation energy", "method": {"name": "r²SCAN", "program": "dft", "known_error": "On magnetic metals in our tests, it missed measured formation enthalpies by 0.08 eV per atom and volumes by 2% on average. Its competing phases and elements may have used any of our builds. Put on one zero, their energies agreed within 0.13 meV per atom in nine of ten, but about one magnetic run in fifty ended in another state."}, "notes": ["A learned potential took the relaxation's first steps, and DFT finished it. No distortion of lower symmetry was looked for, except any that an order of spins or orbitals brings, so the crystal may be unstable against one.", "The hull is built from a list of measured and predicted phases of these elements, in the same method. Most of those were relaxed by a learned potential and then loosely by DFT, which in a few left the potential's cell as it was.", "In our tests the cohesive energies of 22 transition metals missed by 0.4 eV per atom on average, and a compound carries its elements' errors in proportion.", "The states at the Fermi level are averaged over about 0.1 eV.", "Our list of phases has no other structure of this formula, so none was compared.", "r²SCAN puts the magnetic metals Cr, Fe and Co too low in energy beside many of their compounds, so one that has been made can seem unstable, most of all where that element is among its competing phases. In our tests, the formation energies of CoSb, Co₂P, Zr₂Co, HfCo₂, FeGe, FeSi and Cr₃Si lay about 0.1 to 0.2 eV per atom above measured ones, but those of Pt's alloys with Cr or Fe (CrPt₃, FePt, FePt₃ and Fe₃Pt) lay about as far below.", "r²SCAN can give a metal moments that are too large, or that the real one lacks, and can choose the wrong order."], "caution": "Some of these results are doubtful; see the notes after them.", "values": {"formation_energy_eV_per_atom": -0.268, "energy_above_hull_meV_per_atom": 23, "cohesive_energy_eV_per_atom": 4.54, "band_gap_eV": 0.0, "states_at_fermi_level_per_eV_per_atom": 0.43, "unenhanced_sommerfeld_coefficient_mJ_per_K2_per_mol_of_atoms": 1.0, "density_g_per_cm3": 9.31, "volume_Å3_per_atom": 12.7, "magnetic_order": "antiferromagnetic", "kind_of_order_is_decided_in_this_method": true, "net_moment_μB_per_formula_unit": 0.0, "dimensions_of_bonding": 3, "is_polar": false, "nearest_neighbours_Å": {"Co–Ga": 2.55, "Mn–Co": 2.55, "Mn–Ru": 2.55}, "neighbours": {"Mn": "4 Co at 2.55 Å, 4 Ru at 2.55 Å and 6 Ga at 2.94 Å", "Co": "4 Mn at 2.55 Å, 4 Ga at 2.55 Å and 6 Ru at 2.94 Å", "Ru": "4 Mn at 2.55 Å, 4 Ga at 2.55 Å and 6 Co at 2.94 Å", "Ga": "4 Co at 2.55 Å, 4 Ru at 2.55 Å and 6 Mn at 2.94 Å"}, "lowest_mixture_of_other_formulas": [{"formula": "MnCo2", "space_group": "Cmmm", "share_of_atoms": 0.333, "formation_energy_eV_per_atom": -0.151, "structure_is_from": "our own calculations"}, {"formula": "Ru2MnGa", "space_group": "Fm-3m", "share_of_atoms": 0.333, "formation_energy_eV_per_atom": -0.337, "structure_is_from": "the Materials Project"}, {"formula": "RuGa2", "space_group": "Fddd", "share_of_atoms": 0.25, "formation_energy_eV_per_atom": -0.439, "structure_is_from": "the Materials Project"}, {"formula": "Mn2Co", "space_group": "I4/mmm", "share_of_atoms": 0.083, "formation_energy_eV_per_atom": -0.227, "structure_is_from": "our own calculations"}], "energy_above_that_mixture_meV_per_atom": 23}, "structure": {"cell": {"a": 5.878}, "sites": [["Mn", "4a", 0, 0, 0], ["Co", "4c", 0.25, 0.25, 0.25], ["Ru", "4d", 0.75, 0.75, 0.75], ["Ga", "4b", 0.5, 0.5, 0.5]], "relaxed_in": "r²SCAN", "before_relaxation": {"source": "a calculated one from the Open Quantum Materials Database", "space_group": "F-43m", "cell": {"a": 5.863}, "sites": [["Mn", "4a", 0, 0, 0], ["Co", "4c", 0.25, 0.25, 0.25], ["Ru", "4d", 0.75, 0.75, 0.75], ["Ga", "4b", 0.5, 0.5, 0.5]]}}, "notes_on_the_results": {"notes": ["The formation energy is relative to antiferromagnetic δ-Mn (lower in r²SCAN than its usual form), ferromagnetic fcc Co (lower in r²SCAN than its usual form), hcp Ru and α-Ga.", "In its magnetic order, a distortion strains the crystal by up to 1.0% and shifts atoms by up to 0.04 Å, which is averaged out in the structure that is given."]}, "run_times": {"relaxation_and_ground_state": ["The learned potential PET-OMat, first guess at the structure, which DFT may not use (4 atoms): 8 s on 4 vCPUs (AMD EPYC).", "r²SCAN single point, 2 runs (4 atoms, spin-polarised): 11 s (6×6×6 k-mesh) and 12 s (9×9×9 k-mesh, light settings) on 4 vCPUs (AMD EPYC).", "r²SCAN relaxation, 2 runs (4 atoms, 9×9×9 k-mesh, spin-polarised): 10 s (5 steps) and 15 s (6 steps) on 4 vCPUs (AMD EPYC).", "r²SCAN relaxation, 3 runs (spin-polarised, 5 steps): from 11 s (8 atoms, 392 k-points) to 16 s (4 atoms, 16×16×16 k-mesh) on 16 vCPUs (AMD EPYC), summing to 40 s.", "r²SCAN single point, 13 runs: from 5 s (4 atoms, 9×9×9 k-mesh, light settings) to 92 s (16 atoms, 216 k-points, spin-polarised, light settings) on 4 vCPUs (AMD EPYC), summing to 4.6 min.", "r²SCAN single point with band energies (8 atoms, 864 k-points, bands at 213 k-points, spin-polarised): 19 s on 16 vCPUs (AMD EPYC).", "Together these used 38 vCPU-minutes."]}}